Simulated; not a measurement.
{"formula": "MgPt2", "space_group": "Cmcm", "property": "orbital make-up of the electronic states", "method": {"name": "r²SCAN, with Löwdin's projections of the states", "program": "our DFT code", "known_error": "In our tests on 61 crystals, our DFT code and VASP agreed within 0.05 eV on a centre and 1 point on a share nine times in ten, but another choice of orbitals often changes a share by 10 to 60% of itself, and typically moves a centre by 0.1 eV, or by 0.3 for an early metal's d and 0.7 for a metal's p."}, "notes": ["Our DFT code projects the states on free atoms' orbitals, made orthogonal by Löwdin's method, and our own script averages over energy, so counts and shares are approximate.", "A shell's centre is the mean energy of the middle 80% of its filled states, over all its element's atoms, and its marks are the means around their 10% and 90% points. Its count includes its share of the bonds, so a formally empty shell has one too.", "Energies are from the Fermi level, and states are counted down to −12 eV. A shell may have gaps between its marks, so its centre is a mean and needn't be a level. Weight in a distant band can pull a mark far out, and the centre too.", "Densities of states are of both spins, and are converged to about 5%, except beside narrow peaks and in dips. Those at the Fermi level are averaged over about 0.1 eV, so beside a steep edge they take in its tail.", "The rest of the states lies in shells that aren't named, such as most elements' outer s, or in no orbital, as between the atoms. Most metals' empty p shells aren't projected on, so their neighbours' counts and shares take in part of that weight.", "These states are calculated without spin–orbit coupling, which would split Pt 5d."], "structure": {"cell": {"a": 3.903, "b": 12.015, "c": 3.951}, "sites": [["Mg", "4c", 0, 0.0893, 0.25], ["Pt", "4c", 0, 0.4185, 0.25], ["Pt", "4c", 0, 0.7437, 0.25]], "relaxed_in": "r²SCAN", "starting_structure": "a calculated one from the Alexandria database"}, "values": {"filled_shells": {"Pt 5d": {"electrons_per_atom": 9.2, "centre_eV": -3.2, "lower_mark_eV": -5.4, "upper_mark_eV": -1.1}}, "states_at_the_fermi_level_per_eV_per_atom": 0.44, "mean_states_per_eV_per_atom_in_ranges_from_the_fermi_level": {"−1.5 to 0 eV": 0.85, "−0.3 to 0 eV": 0.4, "0 to 0.3 eV": 0.44, "0 to 1.5 eV": 0.35}, "shares_at_the_fermi_level_percent": {"Pt 5d": 69, "the rest": 31}, "states_at_the_fermi_level_per_eV_per_atom_of_its_element": {"Pt 5d": 0.46}}, "ground_state": {"method": "r²SCAN", "program": "our DFT code", "energy_above_hull_meV_per_atom": 52, "magnetic_order": "none"}, "notes_on_the_results": {"notes": ["Within 1.5 eV of the Fermi level the density of states, per eV and atom and averaged over about 0.1 eV, is highest (1.40) at the lower end of that range. Within 1.5 eV of the Fermi level it is lowest (0.25) at +1.35 eV.", "The remaining notes are on the crystal's structure and ground state.", "Another structure of this formula, one from Alexandria in space group I4_1/amd, lies 52 meV per atom below the crystal."]}, "run_times": {"this_property": ["Our DFT code, r²SCAN single point with density of states (6 atoms, 900 k-points, 5,508-point k-mesh for the density of states): 36 s on 16 vCPUs (Intel Xeon)."]}}